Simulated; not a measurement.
{"formula": "YCoAl2", "space_group": "Cmcm", "property": "surface energy and work function", "of": {"face": "(0 1 0)", "termination": "Y, with 2 Al at 1.08 Å beneath it as cut"}, "method": {"name": "r²SCAN on a slab", "program": "dft", "known_error": "In our r²SCAN tests, work functions were 0.2 eV too low on average and up to 0.7 (37 faces of 16 crystals), and five elements' mean surface energies within 21% of measurement; compounds' are untested."}, "notes": ["The slab has no spin, so any moment that Co would take up at the face is left out.", "The surface stress is rough: in our test on one face of a metal, it went from 0.8 to 1.9 N/m with the mesh and the thickness.", "The cut breaks 28.7 Y–Al (3.30 Å), 7.2 Y–Co (2.77 Å) and 7.2 Y–Y (3.67 Å) bonds per nm², for the two new faces together.", "The slab is bare and stoichiometric. A learned potential (PET-OMat) chose its cut and starting positions, from which r²SCAN relaxed it. A reconstruction may have been missed, and no other thickness was tried.", "The remaining notes are on the crystal's structure and ground state.", "r²SCAN puts the magnetic metals Cr, Fe and Co too low in energy beside many of their compounds, so one that has been made can seem unstable, most of all where that element is among its competing phases."], "structure": {"cell": {"a": 4.004, "b": 10.134, "c": 6.959}, "sites": [["Y", "4c", 0, 0.0581, 0.25], ["Co", "4c", 0, 0.7843, 0.25], ["Al", "8f", 0, 0.3352, 0.0568]], "relaxed_in": "r²SCAN", "starting_structure": "a calculated one from the Materials Project", "slab": {"atoms": 24, "thickness_A": 15.2, "surface_cell": {"a": 4.0, "b": 6.96, "gamma": 90.0}}}, "values": {"surface_energy_J_per_m2": 1.27, "work_function_eV": 2.64, "tensile_surface_stress_averaged_over_directions_N_per_m": 0.3, "outer_atoms_move_out_from_slab_middle_A": {"Y": -0.24}}, "ground_state": {"method": "r²SCAN", "program": "dft", "energy_above_hull_meV_per_atom": 15, "magnetic_order": "none"}, "run_times": {"this_property": ["The learned potential PET-OMat, first guess at the structure, which DFT may not use (8 atoms): 13 s on 4 vCPUs (AMD EPYC).", "The learned potential PET-OMat, screening and relaxations of candidate slabs, 3 runs (at most 112 atoms): from 31 s (1 face) to 1.8 min (13 faces) on 16 vCPUs, summing to 2.9 min.", "r²SCAN relaxation in a fixed cell (24 atoms, 54 k-points, cell with vacuum, 5 steps): 2.2 min on 4 vCPUs (Intel Xeon Platinum 8488C).", "r²SCAN single point, 2 runs: 34 s (8 atoms, 1,456 k-points) and 99 s (24 atoms, 112 k-points, cell with vacuum) on 4 vCPUs (Intel Xeon 6975P-C).", "r²SCAN relaxation in a fixed cell, 2 runs (cell with vacuum): 15 s (16 atoms, 81 k-points, 4 steps) and 76 s (48 atoms, 24 k-points, 6 steps) on 16 vCPUs (AMD EPYC).", "r²SCAN single point, 4 runs: from 14 s (8 atoms, 1,960 k-points) to 48 s (48 atoms, 48 k-points, cell with vacuum) on 16 vCPUs (AMD EPYC), summing to 1.9 min.", "Together these used 2.0 vCPU-hours.", "These runs were for 3 cuts of its faces together."]}}